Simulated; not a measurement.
{"formula": "CaLa2BiO6", "space_group": "R3", "property": "magnetic ground state among collinear orders", "method": {"name": "r²SCAN", "program": "dft", "known_error": "On insulators without a U in our tests, it told rightly whether a magnet has a net moment or is an antiferromagnet in 124 of 135, missed measured ordered moments by 0.4 μB on average, and gave an order to 9 of 22 that really have none. Its competing phases and elements may have used any of our builds. Put on one zero, their energies agreed within 0.13 meV per atom in nine of ten, but about one magnetic run in fifty ended in another state."}, "notes": ["The moments are spins alone, and a site's is that within a sphere whose radius is about 0.4 of its atom's shortest bond.", "A label such as O1 counts that element's sites, in the structure's order.", "The values with spin–orbit coupling rest on a further run, with no atom moved and the spins started along c. All the others leave it out."], "caution": "Some of these results are doubtful; see the notes after them.", "values": {"magnetic_order": "antiferromagnetic", "kind_of_order_is_decided_in_this_method": false, "net_moment_μB_per_formula_unit": 0.0, "site_moments_μB": {"Bi": [0.12, -0.12], "O1": [0.07, -0.07], "O2": [0.17, -0.17]}, "with_spin_orbit": {"sizes_of_spin_moments_μB": {"O": 0.12}}, "without_it_on_the_same_k_points": {"sizes_of_spin_moments_μB": {"O": 0.12}}, "list_of_orders": [{"order": "the ground state's order (spins opposed in none of the O2–O2 pairs at 3.06 Å and all at 5.06 Å)", "energy_meV_per_magnetic_atom": -0.4}, {"order": "parallel spins", "energy_meV_per_magnetic_atom": 0}, {"order": "spins opposed in 2/3 of the O2–O2 pairs at 3.06 Å and 1/3 at 5.06 Å", "energy_meV_per_magnetic_atom": 0.1}, {"order": "spins opposed in 2/3 of the O2–O2 pairs at 3.06 Å and 2/3 at 5.06 Å", "energy_meV_per_magnetic_atom": 0.7}]}, "structure": {"cell": {"a": 6.061, "c": 15.104}, "sites": [["Ca", "3a", 0, 0, 0], ["La", "3a", 0, 0, 0.2275], ["La", "3a", 0, 0, 0.7276], ["Bi", "3a", 0, 0, 0.5043], ["O", "9b", 0.0239, 0.7328, 0.6024], ["O", "9b", 0.0293, 0.3048, 0.1062]], "relaxed_in": "r²SCAN", "starting_structure": "a calculated one from the Alexandria database"}, "ground_state": {"method": "r²SCAN", "program": "dft", "energy_above_hull_meV_per_atom": 97}, "notes_on_the_results": {"notes": ["By their coarse meshes of k-points, the list's energies can be several meV off.", "The magnetic order is undecided, since the lowest states are too close to rank with confidence. One of them has a net moment of 1.0 μB per formula unit, and the values are for another. Spins are parallel out to 4.17 Å, and opposed in all of the Bi–O2 pairs at 4.66 Å and in all of the O2–O2 pairs at 5.06 Å. The spins form (001) layers 1.0 to 4.1 Å apart, two up and two down.", "This is the lowest state found from ten collinear starts. The list's distances and energies, per magnetic atom, are from rougher runs with fewer k-points, on the structure relaxed from parallel spins. With the full k-points, and relaxed only where that promised a gain, this state lies 0.4 meV per magnetic atom below parallel spins. Relaxing this order promised next to no gain, so its structure is the one to which the parallel start relaxed. The gap depends on the order: in r²SCAN and on the same k-points, another state, with a net moment of 1.0 μB per formula unit, has a gap that is 0.27 eV narrower. The list leaves out the state without moments, which lies at +28. The atoms that count as magnetic here are all of the Bi and half of the O.", "Where a spin is spread over several atoms, as here, the gap in r²SCAN was typically about half of HSE06's in our tests.", "By the formula's charges, its Bi has a partly filled s shell, so in the real crystal those ions may split into two valences, and have no moments. In our tests the lowest forms of BaBiO₃, SrBiO₃ and BiO₂ had two Bi sites and no moments."]}}